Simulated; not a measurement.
{"formula": "Rh7Pt4Ga", "space_group": "P-1", "property": "orbital make-up of the electronic states", "method": {"name": "r²SCAN, with Löwdin's projections of the states", "program": "our DFT code", "known_error": "In our tests on 61 crystals, our DFT code and VASP agreed within 0.05 eV on a centre and 1 point on a share nine times in ten, but another choice of orbitals often changes a share by 10 to 60% of itself, and typically moves a centre by 0.1 eV, or by 0.3 for an early metal's d and 0.7 for a metal's p."}, "notes": ["Our DFT code projects the states on free atoms' orbitals, made orthogonal by Löwdin's method, and our own script averages over energy, so counts and shares are approximate.", "A shell's centre is the mean energy of the middle 80% of its filled states, over all its element's atoms, and its marks are the means around their 10% and 90% points. Its count includes its share of the bonds, so a formally empty shell has one too.", "Energies are from the Fermi level, and states are counted down to −12 eV, or −17 for Ga 4s and Ga 4p. A shell may have gaps between its marks, so its centre is a mean and needn't be a level. Weight in a distant band can pull a mark far out, and the centre too.", "Densities of states are of both spins, and are converged to about 5%, except beside narrow peaks and in dips. Those at the Fermi level are averaged over about 0.1 eV, so beside a steep edge they take in its tail.", "The rest of the states lies in shells that aren't named, such as most elements' outer s, or in no orbital, as between the atoms. Most metals' empty p shells aren't projected on, so their neighbours' counts and shares take in part of that weight.", "These states are calculated without spin–orbit coupling, which would split Pt 5d."], "values": {"filled_shells": {"Rh 4d": {"electrons_per_atom": 8.2, "centre_eV": -2.89, "lower_mark_eV": -5.5, "upper_mark_eV": -0.6}, "Pt 5d": {"electrons_per_atom": 8.9, "centre_eV": -3.79, "lower_mark_eV": -6.1, "upper_mark_eV": -1.0}, "Ga 4s": {"electrons_per_atom": 1.1, "centre_eV": -7.7, "lower_mark_eV": -9.1, "upper_mark_eV": -2.6}, "Ga 4p": {"electrons_per_atom": 2.2, "centre_eV": -4.29, "lower_mark_eV": -6.5, "upper_mark_eV": -1.5}}, "states_at_the_fermi_level_per_eV_per_atom": 1.22, "mean_states_per_eV_per_atom_in_ranges_from_the_fermi_level": {"−1.5 to 0 eV": 1.2, "−0.3 to 0 eV": 1.15, "0 to 0.3 eV": 1.34, "0 to 1.5 eV": 0.77}, "shares_at_the_fermi_level_percent": {"Rh 4d": 71, "Pt 5d": 24, "Ga 4p": 1, "the rest": 4}, "states_at_the_fermi_level_per_eV_per_atom_of_its_element": {"Rh 4d": 1.49, "Pt 5d": 0.89, "Ga 4s": 0.047, "Ga 4p": 0.12}}, "structure": {"cell": {"a": 4.709, "b": 5.436, "c": 7.212, "alpha": 100.75, "beta": 96.24, "gamma": 106.85}, "sites": [["Rh", "1a", 0, 0, 0], ["Rh", "2i", 0.0024, 0.6678, 0.6706], ["Rh", "2i", 0.4969, 0.4123, 0.1621], ["Rh", "2i", 0.4965, 0.9142, 0.1589], ["Pt", "2i", 0.0039, 0.1725, 0.6769], ["Pt", "2i", 0.5001, 0.7485, 0.5009], ["Ga", "1c", 0, 0.5, 0]], "relaxed_in": "r²SCAN", "starting_structure": "a calculated one from the Alexandria database"}, "ground_state": {"method": "r²SCAN", "program": "our DFT code", "energy_above_hull_meV_per_atom": 26, "magnetic_order": "none"}, "notes_on_the_results": {"notes": ["Within 1.5 eV of the Fermi level the density of states, per eV and atom and averaged over about 0.1 eV, is highest (1.43) at +0.25 eV. Within 1.5 eV of the Fermi level it is lowest (0.30) at the upper end of that range."]}, "run_times": {"this_property": ["Our DFT code, r²SCAN single point with density of states (12 atoms, 280 k-points, 1,950-point k-mesh for the density of states): 2.8 min on 16 vCPUs (Intel Xeon)."]}}